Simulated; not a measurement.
{"formula": "Sr3CoRu2O9", "space_group": "P-3m1", "property": "effective masses", "method": {"name": "r²SCAN+U without spin–orbit coupling or phonons, as the bare bands' conductivity masses, averaged over each edge's carriers at 300 K", "program": "The DFT code and BoltzTraP2 26.3.1"}, "notes": ["A carrier's mass is the harmonic mean over directions.", "The distance to the next band is the least at one k-point, among the states within 0.1 eV of the edge.", "The masses are averaged over magnetic domains.", "The moments are held in their order, which a real crystal may have lost at 300 K. Another order, even of nearly the same energy, can halve or double a heavy mass.", "Values are capped at 50 mₑ. A heavier mass is only rough, and the interpolation's noise can make it far too light.", "These masses can depend strongly on the U, and with the same U two codes differed by a quarter in one of our tests. Real carriers in such a crystal may hop as small polarons, which are left out.", "The remaining notes are on the crystal's structure and ground state.", "r²SCAN+U can choose the wrong magnetic order, or give one to a crystal that really has none."], "caution": "Some of these results are doubtful; see the notes after them.", "values": {"electron_mass_mₑ": 4.4, "electron_masses_by_direction_mₑ": {"in the ab plane": 3.0, "along c": "over 50"}, "electron_density_of_states_mass_mₑ": 4.0, "effective_density_of_conduction_states_at_300_K_per_cm3": 2e+20, "distance_to_the_next_conduction_band_of_its_spin_eV": 0.22, "hole_mass_mₑ": 3.4, "hole_masses_by_direction_mₑ": {"in the ab plane": 3.2, "along c": 3.9}, "hole_density_of_states_mass_mₑ": 5.9, "effective_density_of_valence_states_at_300_K_per_cm3": 3.6e+20, "distance_to_the_next_valence_band_of_its_spin_eV": 0.0}, "structure": {"cell": {"a": 5.566, "c": 6.826}, "sites": [["Sr", "1a", 0, 0, 0], ["Sr", "2d", "1/3", "2/3", 0.3393], ["Co", "1b", 0, 0, 0.5], ["Ru", "2d", "1/3", "2/3", 0.8303], ["O", "3e", 0.5, 0, 0], ["O", "6i", 0.171, 0.829, 0.6729]], "relaxed_in": "r²SCAN+U (U = 2.3 eV on Co)", "starting_structure": "a calculated one from the Alexandria database"}, "ground_state": {"method": "r²SCAN+U", "program": "dft", "energy_above_hull_meV_per_atom": 0, "magnetic_order": "antiferromagnetic"}, "notes_on_the_results": {"notes": ["Electrons: 2.95 mₑ in the ab plane and 290 along c, with a harmonic mean of 4.40. Their density-of-states mass, with all bands and valleys, is 4.02 mₑ. At the edge's own wavevector, the next band of its spin lies 0.35 eV higher. Among the states within 0.1 eV of the edge, that vertical distance falls to about 0.22 eV.", "The magnetic cell is twice as large as the crystal's primitive cell. That folds the bands, so the next band can be the same one, brought from another wavevector.", "The remaining notes are on the crystal's structure and ground state.", "The crystal has moments on Ru, which has no U, and in our tests on such compounds the gap in r²SCAN+U was typically a third of HSE06's.", "The ground state leaves out spin–orbit coupling, which is strong on Ru, and can change or remove the moments, and with them the order and any gap."], "on_the_method": {"known_error": "We have no test on magnets or on bands as narrow as its electrons' and holes', whose masses depend strongly on the functional and the U, and whose real carriers often hop as small polarons."}}, "run_times": {"this_property": ["r²SCAN+U single point with band energies, 6 runs (30 atoms, 120 k-points, spin-polarised): from 38 s (bands at 43 k-points) to 2.8 min (bands at 320 k-points) on 16 vCPUs (AMD EPYC), summing to 12 min.", "BoltzTraP2, band interpolation and Boltzmann transport (30 atoms, 22 bands, 609 irreducible k-points): 33 s on 4 vCPUs (AMD EPYC).", "Together these used 3.1 vCPU-hours."]}}